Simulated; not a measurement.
{"material": "amorphous Sn₃₄Al₃₂In₂₀Ga₁₄ oxide", "nominal_atomic_percent": {"Al": 11.99, "Ga": 5.24, "In": 7.49, "O": 62.55, "Sn": 12.73}, "how_its_cells_were_made": "The learned potential PET-MAD-S 1.6 cooled 6 melts of about 99 atoms (starting temperature 3300 to 3800 K) at 73 to 85 K/ps, with its pressure corrected to DFT's, to 45% of their starting temperature, and then to 300 K in a few ps. VASP, in r²SCAN+rVV10 without spin, then relaxed each glass's atoms and volume at 0 K. Springs kept the hot anions from pairing. So fast a quench leaves more disorder than a real glass has, and the composition may really crystallise or unmix.", "cell": "Number 2 of 6. One cell's values scatter about the glass's.", "atoms_in_the_cell": {"Al": 12, "Ga": 6, "In": 8, "O": 63, "Sn": 12}, "structure": {"method": "A learned potential's quench, last relaxed in r²SCAN+rVV10 by our DFT code.", "cubic_cell_side_angstrom": 10.732, "positions_angstrom": {"Al": [[9.11, 8.91, 4.18], [5.37, 10.32, 7.05], [4.74, 2.29, 5.55], [4.73, 1.89, 8.82], [7.48, 7.64, 6.47], [6.92, 3.7, 9.93], [8.79, 1.0, 9.59], [2.89, 5.04, 10.21], [6.86, 10.73, 4.48], [3.61, 6.07, 4.97], [2.65, 0.72, 6.55], [10.53, 1.05, 1.06]], "Ga": [[0.1, 6.46, 10.56], [1.66, 9.05, 0.51], [6.6, 8.35, 2.17], [9.97, 8.52, 8.73], [1.05, 10.71, 3.65], [5.4, 6.73, 0.04]], "In": [[9.65, 5.62, 4.86], [8.99, 9.22, 0.7], [1.15, 8.33, 5.54], [4.64, 4.36, 2.38], [1.41, 5.24, 7.5], [3.55, 7.89, 7.83], [1.99, 3.45, 4.23], [9.07, 3.16, 7.01]], "O": [[4.79, 8.2, 1.52], [8.14, 3.43, 5.17], [5.77, 0.73, 5.69], [6.31, 3.64, 1.11], [10.28, 1.93, 5.53], [5.81, 9.45, 3.6], [4.48, 6.57, 6.51], [3.02, 1.85, 5.09], [1.69, 7.29, 7.2], [0.6, 6.66, 4.35], [0.22, 10.01, 1.08], [4.26, 5.36, 0.55], [7.34, 1.96, 10.08], [10.51, 5.6, 8.99], [8.51, 10.29, 5.13], [1.46, 1.61, 0.76], [6.97, 5.91, 6.45], [10.31, 4.74, 6.59], [1.39, 10.58, 5.5], [3.12, 7.84, 4.63], [9.17, 10.01, 9.45], [8.6, 7.51, 7.84], [2.79, 5.31, 3.31], [8.76, 0.65, 0.92], [7.55, 1.2, 3.36], [10.11, 6.16, 1.67], [3.17, 2.88, 2.35], [3.49, 5.81, 8.74], [4.01, 1.73, 7.26], [1.94, 3.89, 9.18], [7.94, 5.47, 3.62], [4.71, 8.12, 9.6], [10.29, 1.84, 10.07], [0.07, 9.19, 3.89], [10.55, 9.18, 7.09], [6.88, 9.25, 0.49], [2.6, 4.77, 5.8], [9.18, 7.43, 10.29], [5.13, 5.79, 3.98], [6.38, 5.96, 9.32], [3.17, 10.11, 0.25], [6.36, 8.94, 6.71], [3.62, 9.89, 6.99], [5.5, 0.22, 8.8], [2.79, 10.6, 2.92], [8.35, 4.68, 10.57], [5.41, 3.76, 6.37], [8.9, 1.25, 7.78], [1.63, 5.66, 0.55], [0.03, 3.99, 3.73], [5.33, 0.74, 1.16], [5.34, 3.52, 9.07], [8.71, 7.56, 5.19], [3.47, 1.81, 10.03], [2.09, 8.02, 2.02], [1.28, 1.08, 7.74], [10.71, 1.26, 2.89], [8.72, 3.17, 2.04], [5.45, 3.09, 3.99], [8.35, 8.69, 2.63], [6.77, 6.6, 1.38], [0.91, 8.1, 9.85], [7.79, 4.09, 8.29]], "Sn": [[5.28, 5.18, 7.76], [7.16, 1.81, 1.46], [1.48, 2.02, 9.5], [6.52, 4.63, 4.87], [3.78, 8.83, 3.08], [10.19, 0.27, 6.58], [8.49, 5.88, 8.94], [5.16, 9.85, 10.51], [1.24, 6.23, 2.52], [8.25, 5.19, 1.71], [9.34, 2.46, 3.81], [3.33, 1.22, 1.33]]}}, "density": {"method": "The volume that VASP's r²SCAN+rVV10 gave after the learned potential's quench.", "known_error": "It was 4% from the measured density (root mean square) in 45 oxide glasses and dense films.", "g_per_cm3": 5.5}, "thermal_conductivity": {"method": "Calculated by the harmonic theory of Allen and Feldman, in r²SCAN+rVV10 without spin, by our plane-wave PAW DFT code. That relaxed the cell's atoms again at its volume, to 0.003 eV/Å, and found its force constants by perturbation theory, at 500 eV and Γ. They were interpolated to 4×4×4 wavevectors, with the long-ranged forces of the Born charges. A mode's diffusivity sums its couplings to the others by the heat flux, and we gave that sum's delta function a Gaussian's standard deviation of 1.2 meV, which is four spacings of the lower half of the modes. The modes have Bose–Einstein statistics, and the structure is frozen at every temperature. Anharmonicity, the long free paths of sound waves, any electrons' heat and a film's interfaces are left out.", "known_error": "It usually reads low, and it failed its check on films. For about 55 bulk oxide glasses at room temperature, it gave a median 0.8 of the measured value, and 0.65 to 1.1 for eight in ten. About a quarter of those were measured as diffusivities, which we multiplied by our own heat capacities. For 19 oxide and nitride films the median was 0.8 too, but that range was 0.5 to 1.6, and it predicted the changes between one laboratory's films no better than assuming none. In–Zn and In–Ga–Zn oxides read 0.45 to 0.75, and no oxide of Hf or Zr could be checked. Other temperatures are nearly unchecked, and the cold values can be much lower still, as Si₃N₄'s was at 100 K.", "at_300_k_w_per_m_k": 0.818, "along_x_y_and_z_at_300_k_w_per_m_k": [0.824, 0.8, 0.831], "by_temperature_w_per_m_k": {"100 K": 0.411, "150 K": 0.567, "200 K": 0.679, "250 K": 0.76, "300 K": 0.818, "400 K": 0.891, "500 K": 0.932, "600 K": 0.957}}, "dielectric_response": {"method": "Perturbation theory in r²SCAN+rVV10 by our DFT code, on a shifted 2×2×2 mesh, with the ions' part from the harmonic modes at Γ. One soft mode can dominate that part in a cell.", "known_error": "These weren't themselves checked against measurements. In 356 oxide cells both constants were a median 2% above those of a method in VASP, whose static constant erred by about 25% against measured oxides. That one was 1.6 to 1.8 times too high for five of nine films with much La or Zr, and only 0.4 to 0.6 of the four highest measured constants, those of Nb₂O₅, SrTa₂O₆, LaLuO₃ and a bismuth borate.", "electronic_dielectric_constant": 3.71, "static_dielectric_constant": 12.0, "mean_born_charges_e": {"Al": 2.9, "Ga": 2.95, "In": 3.25, "O": -2.0, "Sn": 3.99}}, "run_times": ["r²SCAN+rVV10 relaxation, perturbation theory with a field and Allen–Feldman sums in our DFT code (101 atoms): 509 s on 16 vCPUs (AMD EPYC)."]}